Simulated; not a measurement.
{"formula": "Zn2Sn2As3N", "space_group": "C2", "property": "band gap", "method": {"name": "HSE06, without phonons or spin–orbit coupling, but for the values that name the coupling", "program": "dft"}, "notes": ["The change that spin–orbit coupling makes to the gap is from HSE06 made self-consistent with it."], "caution": "Some of these results are doubtful; see the notes after them.", "values": {"band_gap_eV": 0.28, "gap_type": "direct", "valence_top_at": "Γ", "conduction_bottom_at": "Γ", "least_direct_gap_eV": 0.28, "band_gap_with_spin_orbit_eV": 0.25, "gap_type_with_spin_orbit": "indirect, but nearly direct", "least_direct_gap_with_spin_orbit_eV": 0.27}, "structure": {"cell": {"a": 12.356, "b": 5.621, "c": 5.576, "beta": 116.45}, "sites": [["Zn", "4c", 0.1066, 0, 0.8103], ["Sn", "4c", 0.1169, 0.4271, 0.3949], ["As", "2a", 0, 0.7284, 0], ["As", "4c", 0.2488, 0.7098, 0.7829], ["N", "2b", 0, 0.2142, 0.5]], "relaxed_in": "r²SCAN", "starting_structure": "a calculated one from the Open Quantum Materials Database"}, "ground_state": {"method": "r²SCAN", "program": "dft", "energy_above_hull_meV_per_atom": 92, "band_gap_eV": 0.0, "band_gap_with_spin_orbit_eV": 0.0, "magnetic_order": "none"}, "notes_on_the_results": {"notes": ["In so narrow a gap the coupling may have inverted the bands, which this calculation doesn't check.", "The remaining notes are on the crystal's structure and ground state.", "The ground state's bands, in r²SCAN, touch or overlap only slightly, and that functional can close a real gap."], "on_the_method": {"known_error": "In our tests on 27 semiconductors to which it gave under 1 eV, HSE06 missed the measured gap by 0.2 eV on average."}}, "run_times": {"this_property": ["HSE06 single point with band energies, 6 runs (8 atoms): from 29 s (75 k-points, bands at 5 k-points) to 48 s (5×5×5 k-mesh, bands at 5 k-points) on 16 vCPUs (AMD EPYC), summing to 3.9 min.", "HSE06+SOC single point with band energies, 3 runs (8 atoms, 75 k-points): from 3.9 min (bands at 1 k-point) to 5.2 min (bands at 5 k-points) on 16 vCPUs (AMD EPYC), summing to 13 min.", "Together these used 4.6 vCPU-hours."]}}